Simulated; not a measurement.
{"formula": "Y5NiPb3", "space_group": "P6_3/mcm", "property": "phonon spectrum", "method": {"name": "harmonic phonons by finite displacements in r²SCAN", "program": "Our DFT code for the forces and phonopy 4.13 for the interpolation, with our own scripts for the force constants and sums", "known_error": "In our tests of r²SCAN, 11 of 136 crystals with a measured structure had an imaginary mode, and in 7 crystals whose lowest mode was at 20i to 73i cm⁻¹, VASP's lay within 9 cm⁻¹ of it."}, "notes": ["The force constants are from frozen waves at 4 distinct wavevectors, on a superlattice that is at least 13 Å across. The softest waves were calculated again with more k-points.", "The electrons are smeared by 0.15 eV, which weakens any anomaly that comes from the Fermi surface.", "The zone's boundary is listed only where a wave doubles the cell.", "In a metal an imaginary mode can depend on the functional: in our test on a compound without moments, one of about 70i cm⁻¹ in r²SCAN was a real 75 in PBEsol.", "The k-points can move a metal's low modes far: in our tests a denser mesh raised one by half in one metal, and made a large imaginary one real in another.", "The dispersion's lines are in the reciprocal axes of the conventional cell, and run from Γ up to the wave that doubles the primitive cell. A point with * is interpolated, which is least sure for the lowest branches, and can make a real mode imaginary.", "A negative frequency is an imaginary one.", "The vibrations are calculated without spin–orbit coupling, which can shift them with such heavy atoms."], "caution": "Some of these results are doubtful; see the notes after them.", "structure": {"cell": {"a": 9.118, "c": 6.756}, "sites": [["Y", "4d", "1/3", "2/3", 0], ["Y", "6g", 0.2377, 0, 0.25], ["Ni", "2b", 0, 0, 0], ["Pb", "6g", 0.6002, 0, 0.25]], "relaxed_in": "r²SCAN", "starting_structure": "a calculated one from the Materials Cloud three-dimensional crystals database, as copied in the data set Massive Atomic Diversity"}, "values": {"has_imaginary_modes": true, "most_imaginary_frequency_cm-1": -32, "most_imaginary_at": "M", "highest_frequency_cm-1": 189, "optical_frequencies_at_gamma_cm-1": [-27, 28, 28, 34, 34, 54, 54, 60, 63, 63, 63, 63, 73, 78, 79, 79, 79, 81, 81, 84, 85, 85, 88, 104, 106, 106, 110, 110, 110, 118, 118, 127, 135, 135, 136, 138, 138, 139, 141, 144, 144, 151, 151, 154, 154, 162, 167, 170, 170, 181, 189], "frequencies_at_zone_boundary_cm-1": {"M": [-32, 14, 34, 38, 42, 46, 48, 49, 49, 50, 57, 58, 64, 64, 66, 66, 68, 76, 79, 80, 81, 82, 85, 87, 88, 91, 102, 106, 106, 107, 110, 114, 117, 117, 121, 124, 127, 132, 134, 138, 144, 145, 145, 146, 151, 151, 152, 159, 160, 167, 170, 171, 183, 185], "L": [34, 34, 41, 41, 44, 44, 47, 47, 51, 51, 58, 58, 64, 64, 66, 66, 66, 66, 75, 75, 80, 80, 90, 90, 94, 94, 104, 104, 113, 113, 118, 118, 122, 122, 122, 122, 128, 128, 138, 138, 142, 142, 150, 150, 152, 152, 156, 156, 162, 162, 163, 163, 164, 164], "A": [36, 36, 36, 36, 46, 46, 46, 46, 51, 51, 55, 55, 55, 55, 60, 60, 79, 79, 79, 79, 80, 80, 86, 86, 100, 100, 100, 100, 110, 110, 110, 110, 116, 116, 125, 125, 132, 132, 132, 132, 147, 147, 149, 149, 149, 149, 159, 159, 162, 162, 162, 162, 167, 167]}, "dispersion_cm-1": {"(ζ, 0, 0)": {"ζ = 0": [-27, 0, 0, 0, 28, 28, 34, 34, 54, 54, 60, 63, 63, 63, 63, 73, 78, 79, 79, 79, 81, 81, 84, 85, 85, 88, 104, 106, 106, 110, 110, 111, 118, 118, 127, 135, 135, 136, 138, 138, 139, 141, 144, 144, 151, 151, 154, 154, 162, 167, 171, 171, 181, 189], "ζ = 1/4*": [-30, 19, 22, 26, 28, 42, 43, 46, 51, 54, 55, 58, 59, 65, 67, 70, 70, 72, 80, 81, 82, 82, 82, 88, 88, 93, 102, 103, 106, 109, 110, 114, 115, 117, 127, 130, 131, 132, 133, 138, 142, 144, 145, 145, 151, 151, 154, 157, 161, 167, 170, 171, 182, 187], "ζ = 1/2": [-32, 14, 34, 38, 42, 46, 48, 49, 49, 50, 57, 58, 64, 64, 66, 66, 68, 76, 79, 80, 81, 82, 85, 87, 88, 91, 102, 106, 106, 107, 110, 114, 117, 117, 121, 124, 127, 132, 134, 138, 144, 145, 145, 146, 151, 151, 152, 159, 160, 167, 170, 171, 183, 185]}, "(ζ, ζ, 0)": {"ζ = 0": [-27, 0, 0, 0, 28, 28, 34, 34, 54, 54, 60, 63, 63, 63, 63, 73, 78, 79, 79, 79, 81, 81, 84, 85, 85, 88, 104, 106, 106, 110, 110, 111, 118, 118, 127, 135, 135, 136, 138, 138, 139, 141, 144, 144, 151, 151, 154, 154, 162, 167, 171, 171, 181, 189], "ζ = 1/3*": [-29, 29, 29, 38, 43, 43, 48, 50, 51, 51, 53, 53, 59, 61, 61, 73, 73, 77, 82, 82, 82, 84, 84, 84, 91, 91, 102, 105, 105, 108, 110, 112, 112, 115, 120, 120, 132, 132, 135, 138, 139, 145, 145, 150, 150, 150, 157, 157, 157, 167, 171, 171, 184, 184], "ζ = 1/2": [-32, 14, 34, 38, 42, 46, 48, 49, 49, 50, 57, 58, 64, 64, 66, 66, 68, 76, 79, 80, 81, 82, 85, 87, 88, 91, 102, 106, 106, 107, 110, 114, 117, 117, 121, 124, 127, 132, 134, 138, 144, 145, 145, 146, 151, 151, 152, 159, 160, 167, 170, 171, 183, 185]}, "(0, 0, ζ)": {"ζ = 0": [-27, 0, 0, 0, 28, 28, 34, 34, 54, 54, 60, 63, 63, 63, 63, 73, 78, 79, 79, 79, 81, 81, 84, 85, 85, 88, 104, 106, 106, 110, 110, 111, 118, 118, 127, 135, 135, 136, 138, 138, 139, 141, 144, 144, 151, 151, 154, 154, 162, 167, 171, 171, 181, 189], "ζ = 1/4*": [23, 25, 25, 30, 30, 36, 40, 40, 53, 53, 55, 55, 60, 62, 62, 69, 78, 78, 78, 81, 82, 82, 84, 86, 90, 90, 103, 103, 111, 111, 112, 115, 115, 116, 122, 133, 133, 134, 134, 134, 137, 143, 148, 148, 150, 150, 156, 156, 164, 165, 168, 168, 175, 178], "ζ = 1/2": [36, 36, 36, 36, 46, 46, 46, 46, 51, 51, 55, 55, 55, 55, 60, 60, 79, 79, 79, 79, 80, 80, 86, 86, 100, 100, 100, 100, 110, 110, 110, 110, 116, 116, 125, 125, 132, 132, 132, 132, 147, 147, 149, 149, 149, 149, 159, 159, 162, 162, 162, 162, 167, 167]}}, "density_of_states": {"bin_width_cm-1": 10, "percent_of_modes": [0, 1, 2, 4, 7, 8, 7, 6, 8, 3, 6, 7, 7, 5, 8, 7, 7, 2, 1], "percent_imaginary": 0.8}, "mean_frequency_cm-1": null, "zero_point_energy_meV_per_atom": null, "vibrational_entropy_J_per_K_mol_atoms": null, "isochoric_heat_capacity_J_per_K_mol_atoms": null}, "ground_state": {"method": "r²SCAN", "program": "our DFT code", "energy_above_hull_meV_per_atom": 20, "magnetic_order": "none"}, "notes_on_the_results": {"notes": ["There are imaginary modes at 2 of the 4 wavevectors that were calculated. The lowest calculated mode is 32i cm⁻¹ at M. It has 61% of its kinetic energy on Ni and 30% on Y. Ni moves furthest. So the crystal, as calculated, would distort at 0 K, unless zero-point motion prevents it. Heat can make such a structure stable, which harmonic phonons can't show.", "The sums over the modes don't count as values, since they need every mode to be real. With every imaginary mode, which is 0.8% of all, taken as a real one of the same size, the sums over the zone give a mean frequency of 101 cm⁻¹, a zero-point energy of 18.8 meV per atom, and at 298 K an entropy of 46.1 and a heat capacity of 24.4 J/(K·mol of atoms)."]}, "run_times": {"this_property": ["Our DFT code, r²SCAN single point, 49 runs: from 30 s (18 atoms, 288 k-points) to 25 min (36 atoms, 384 k-points) on 16 vCPUs, summing to 5.6 h.", "phonopy, phonon spectrum and thermal properties from given force constants (18 atoms): 2 s on 4 vCPUs (AMD EPYC).", "phonopy, phonon density of states from given force constants (18 atoms): 2 s on 4 vCPUs (AMD EPYC).", "phonopy, phonon dispersion from given force constants (18 atoms): 2 s on 4 vCPUs (AMD EPYC).", "Together these used 90 vCPU-hours."]}}